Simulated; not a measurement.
{"formula": "KH4F5", "space_group": "I4_1/a", "property": "spin–orbit splittings at the band edges", "method": {"name": "r²SCAN with spin–orbit coupling", "program": "dft", "known_error": "In our tests on 11 semiconductors with no atom heavier than tellurium, r²SCAN's split-off energies were typically 5% under the measured ones (in Carrier and Wei, arXiv:cond-mat/0403409), while its gaps are usually too narrow, and its spin splittings have had only one test against measurement (Sakano et al., arXiv:1205.3005)."}, "notes": ["The bands, and so the gap, were made self-consistent with spin–orbit coupling, with no atom moved.", "The crystal has an inversion, which with time reversal keeps every level twofold, so no band's spins are split.", "Coordinates of k are in the reciprocal axes of the conventional cell.", "The remaining notes are on the crystal's structure and ground state.", "The gap of a halide in r²SCAN is typically 25 to 35% too narrow, by our tests."], "caution": "The crystal's structure or ground state is in some doubt; see the notes after the results.", "values": {"r²SCAN_gap_without_the_coupling_eV": 8.49, "r²SCAN_gap_with_the_coupling_eV": 8.49, "valence_top_at": "zone-boundary point k = (0, 0, 1)", "conduction_bottom_at": "Γ", "valence_spin_splitting_meV": 0, "valence_spin_splitting_coefficient_α_eV_Å": 0, "conduction_spin_splitting_meV": 0, "conduction_spin_splitting_coefficient_α_eV_Å": 0}, "structure": {"origin_choice": 2, "cell": {"a": 6.215, "c": 12.791}, "sites": [["K", "4a", 0, 0.25, 0.125], ["H", "16f", 0.1218, 0.0961, 0.6885], ["F", "4b", 0, 0.25, 0.625], ["F", "16f", 0.2045, 0.4927, 0.2714]], "relaxed_in": "r²SCAN", "starting_structure": "a measured one from the Crystallography Open Database"}, "ground_state": {"method": "r²SCAN", "program": "dft", "energy_above_hull_meV_per_atom": 0, "magnetic_order": "none"}, "notes_on_the_results": {"notes": ["Without the coupling, neither edge is a threefold level that lies clear of the other bands, so no split-off energy is given.", "The remaining notes are on the crystal's structure and ground state.", "Its volume ends 8% smaller than in the measured structure from which it began, which is beyond the usual error."]}, "run_times": {"this_property": ["r²SCAN+SOC single point with band energies (20 atoms, 36 k-points, with a search for the band edges over many further k-points): 9 s on 16 vCPUs (AMD EPYC)."]}}